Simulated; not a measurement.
{"formula": "Ba7Au4O", "space_group": "C2/m", "property": "orbital make-up of the electronic states", "method": {"name": "r²SCAN, with Löwdin's projections of the states", "program": "our DFT code", "known_error": "In our tests on 61 crystals, our DFT code and VASP agreed within 0.05 eV on a centre and 1 point on a share nine times in ten, but another choice of orbitals often changes a share by 10 to 60% of itself, and typically moves a centre by 0.1 eV, or by 0.3 for an early metal's d and 0.7 for a metal's p."}, "notes": ["Our DFT code projects the states on free atoms' orbitals, made orthogonal by Löwdin's method, and our own script averages over energy, so counts and shares are approximate.", "A shell's centre is the mean energy of the middle 80% of its filled states, over all its element's atoms, and its marks are the means around their 10% and 90% points. Its count includes its share of the bonds, so a formally empty shell has one too.", "What a shell has below the lowest energy that is counted, as in the 2s bands of N, O and F, is left out, so its count can be short.", "Energies are from the Fermi level, and states are counted down to −12 eV, or −17 for Ba 5p. A shell may have gaps between its marks, so its centre is a mean and needn't be a level. Weight in a distant band can pull a mark far out, and the centre too.", "Densities of states are of both spins, and are converged to about 5%, except beside narrow peaks and in dips. Those at the Fermi level are averaged over about 0.1 eV, so beside a steep edge they take in its tail.", "The rest of the states lies in shells that aren't named, such as most elements' outer s, or in no orbital, as between the atoms. Most metals' empty p shells aren't projected on, so their neighbours' counts and shares take in part of that weight.", "The empty d shell of Ba is projected on for the shares, and not for the counts.", "The d shell of Ba is wide enough to take in part of the neighbours' states, so its weight at the Fermi level can be too high.", "These states are calculated without spin–orbit coupling, which would split Au 5d and Ba 5p."], "values": {"filled_shells": {"Ba 5p": {"electrons_per_atom": 5.9, "centre_eV": -14.41, "lower_mark_eV": -14.8, "upper_mark_eV": -13.7}, "Au 5d": {"electrons_per_atom": 9.8, "centre_eV": -4.7, "lower_mark_eV": -4.9, "upper_mark_eV": -4.5}, "O 2p": {"electrons_per_atom": 5.3, "centre_eV": -3.25, "lower_mark_eV": -3.8, "upper_mark_eV": -2.9}}, "states_at_the_fermi_level_per_eV_per_atom": 0.73, "mean_states_per_eV_per_atom_in_ranges_from_the_fermi_level": {"−1.5 to 0 eV": 0.44, "−0.3 to 0 eV": 0.6, "0 to 0.3 eV": 0.8, "0 to 1.5 eV": 1.05}, "shares_at_the_fermi_level_percent": {"Ba 5d": 68, "Au 5d": 1, "O 2p": 1, "the rest": 30}, "states_at_the_fermi_level_per_eV_per_atom_of_its_element": {"Ba 5d": 0.85, "Au 5d": 0.028, "O 2p": 0.051}}, "structure": {"cell": {"a": 17.4, "b": 5.479, "c": 12.129, "beta": 130.62}, "sites": [["Ba", "2a", 0, 0, 0], ["Ba", "4i", 0.1356, 0, 0.549], ["Ba", "4i", 0.2861, 0, 0.1483], ["Ba", "4i", 0.4357, 0, 0.7513], ["Au", "4i", 0.083, 0, 0.7896], ["Au", "4i", 0.2231, 0, 0.3602], ["O", "2b", 0, 0.5, 0]], "relaxed_in": "r²SCAN", "starting_structure": "a calculated one from the Alexandria database"}, "ground_state": {"method": "r²SCAN", "program": "our DFT code", "energy_above_hull_meV_per_atom": 90, "magnetic_order": "none"}, "notes_on_the_results": {"notes": ["Within 1.5 eV of the Fermi level the density of states, per eV and atom and averaged over about 0.1 eV, is highest (1.38) at +1.30 eV. Unaveraged, it is under 0.002, as in a gap or a very light band, from about −2.73 to −1.38 eV."]}, "run_times": {"this_property": ["Our DFT code, r²SCAN single point with density of states, 2 runs (12 atoms, 7×7×7 k-mesh, 13×13×13 k-mesh for the density of states): 2.7 to 3.3 min each on 16 vCPUs (AMD EPYC).", "Of these, the runs added for the analysis of the shells (methods run: r²SCAN) used 53 vCPU-minutes.", "Of these, the runs added for the analysis of the Fermi level (methods run: r²SCAN) used 43 vCPU-minutes.", "A calculation may also rest on runs that weren't added for it."]}}